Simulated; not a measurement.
{"formula": "Ca3La3YS8", "space_group": "R-3m", "property": "orbital make-up of the electronic states", "method": {"name": "r²SCAN+rVV10, with Löwdin's projections of the states", "program": "our DFT code", "known_error": "In our tests on 61 crystals, our DFT code and VASP agreed within 0.05 eV on a centre and 1 point on a share nine times in ten, but another choice of orbitals often changes a share by 10 to 60% of itself, and typically moves a centre by 0.1 eV, or by 0.3 for an early metal's d and 0.7 for a metal's p."}, "notes": ["Our DFT code projects the states on free atoms' orbitals, made orthogonal by Löwdin's method, and our own script averages over energy, so counts and shares are approximate.", "A shell's centre is the mean energy of the middle 80% of its filled states, over all its element's atoms, and its marks are the means around their 10% and 90% points. Its count includes its share of the bonds, so a formally empty shell has one too.", "Energies are from the Fermi level, and states are counted down to −12 eV, or −17 for La 5d, Y 4d and S 3p. A shell may have gaps between its marks, so its centre is a mean and needn't be a level. Weight in a distant band can pull a mark far out, and the centre too.", "Densities of states are of both spins, and are converged to about 5%, except beside narrow peaks and in dips. Those at the Fermi level are averaged over about 0.1 eV, so beside a steep edge they take in its tail.", "The rest of the states lies in shells that aren't named, such as most elements' outer s, or in no orbital, as between the atoms. Most metals' empty p shells aren't projected on, so their neighbours' counts and shares take in part of that weight.", "The empty d shell of Ca is projected on for the shares, and not for the counts.", "The d shells of Ca, La and Y are wide enough to take in part of the neighbours' states, so their weight in the filled states and at the Fermi level can be too high.", "The f shell of La is empty in the free atom, so its count is mixed in from other states, and its weight in the filled states and at the Fermi level depends much on the projection."], "structure": {"cell": {"a": 8.159, "c": 19.767}, "sites": [["Ca", "9d", 0.5, 0, 0.5], ["La", "9e", 0.5, 0, 0], ["Y", "3a", 0, 0, 0], ["S", "6c", 0, 0, 0.246], ["S", "18h", 0.1581, 0.8419, 0.0816]], "relaxed_in": "r²SCAN+rVV10", "starting_structure": "a calculated one from the Alexandria database"}, "values": {"filled_shells": {"La 5d": {"electrons_per_atom": 2.0, "centre_eV": null, "lower_mark_eV": null, "upper_mark_eV": -0.2}, "La 4f": {"electrons_per_atom": 0.2, "centre_eV": -3.56, "lower_mark_eV": -4.8, "upper_mark_eV": -1.0}, "Y 4d": {"electrons_per_atom": 1.8, "centre_eV": null, "lower_mark_eV": null, "upper_mark_eV": -2.5}, "S 3p": {"electrons_per_atom": 4.9, "centre_eV": -4.22, "lower_mark_eV": -5.3, "upper_mark_eV": -3.3}}, "states_at_the_fermi_level_per_eV_per_atom": 0.29, "mean_states_per_eV_per_atom_in_ranges_from_the_fermi_level": {"−1.5 to 0 eV": 0.089, "−0.3 to 0 eV": 0.26, "0 to 0.3 eV": 0.33, "0 to 1.5 eV": 0.74}, "shares_at_the_fermi_level_percent": {"La 5d": 56, "Ca 3d": 18, "S 3p": 8, "La 4f": 7, "Y 4d": 6, "the rest": 5}, "states_at_the_fermi_level_per_eV_per_atom_of_its_element": {"Ca 3d": 0.26, "La 5d": 0.81, "La 4f": 0.094, "Y 4d": 0.25, "S 3p": 0.043}}, "ground_state": {"method": "r²SCAN+rVV10", "program": "our DFT code", "energy_above_hull_meV_per_atom": 72, "magnetic_order": "none"}, "notes_on_the_results": {"notes": ["Part of La 5d lies far down, among the s bands, which pull its lower mark down to −11.8 eV, and can pull its centre too, which comes out at −4.41 eV, so neither is given as a value.", "Part of Y 4d lies far down, among the s bands, which pull its lower mark down to −12.8 eV, and can pull its centre too, which comes out at −5.03 eV, so neither is given as a value.", "Within 1.5 eV of the Fermi level the density of states, per eV and atom and averaged over about 0.1 eV, is highest (2.40) at the upper end of that range. Unaveraged, it is under 0.002, as in a gap or a very light band, from about −2.88 to −0.83 eV.", "The remaining notes are on the crystal's structure and ground state.", "The ground state's Fermi level lies about 0.8 eV above a gap of about 2.1 eV, with 2 electrons between them for every 15 atoms."]}, "run_times": {"this_property": ["Our DFT code, r²SCAN+rVV10 single point with density of states, 2 runs (15 atoms, 6×6×6 k-mesh, 10×10×10 k-mesh for the density of states): 22 to 38 s each on 16 vCPUs (AMD EPYC).", "Of these, the runs added for the analysis of the shells (methods run: r²SCAN+rVV10) used 5.9 vCPU-minutes.", "Of these, the runs added for the analysis of the Fermi level (methods run: r²SCAN+rVV10) used 10 vCPU-minutes.", "A calculation may also rest on runs that weren't added for it."]}}